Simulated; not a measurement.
{"formula": "Ga2TeSe4", "space_group": "I4/m", "property": "lattice thermal conductivity", "of": {"temperature_K": 600}, "method": {"name": "the phonons' Boltzmann equation with three-phonon, four-phonon and isotope scattering, and wave-like tunnelling between branches, on forces from r²SCAN+rVV10", "program": "The DFT code, phono3py 4.13 and FourPhonon 1.3, with our own scripts for the force constants", "known_error": "In our test of r²SCAN near 300 K on 44 crystals that are bonded in three dimensions, it lay typically 13% above single crystals' measured values and 50% above polycrystals', and one in ten was off by a factor of 2."}, "notes": ["The crystal is taken as perfectly ordered, and any mixing of its elements on one kind of site, as in a solid solution, would usually lower the conductivity, and greatly if their masses differ widely.", "The conductivity is a mean over directions, for the perfect lattice as it is at 0 K, whether or not that survives to this temperature.", "The force constants were fitted to the forces in 148 randomly displaced supercells, with Born charges found by perturbation theory with r²SCAN.", "The strongest bonds set the cubic forces' share, which says little of a loosely held atom.", "The carriers' medians are weighted by the heat that each mode carries, and that of the free path needn't be the product of the other two. These medians follow whichever modes still carry the heat, so more scattering can raise them.", "Branches are counted from the lowest at each wavevector.", "The phonons' mesh has 1,782 wavevectors, and a listed mode's share of the heat is that of all its equivalent wavevectors together. The modes nearest Γ also stand for the longer waves that the mesh misses, so their shares, and those of the lowest frequencies, depend on the mesh.", "Tunnelling between branches is in the conductivity, and is left out of the shares of the heat and of the medians.", "Wavevectors q are in the reciprocal axes of the conventional cell.", "The values leave out spin–orbit coupling.", "The remaining notes are on the crystal's structure and ground state.", "The gap in r²SCAN+rVV10 is typically 20 to 30% too narrow, by our tests."], "structure": {"cell": {"a": 7.509, "c": 6.402}, "sites": [["Ga", "4d", 0, 0.5, 0.25], ["Te", "2a", 0, 0, 0], ["Se", "8h", 0.1769, 0.3329, 0]], "relaxed_in": "r²SCAN+rVV10", "starting_structure": "a calculated one, made by putting other elements into a structure from the Materials Project or the Crystallography Open Database and relaxing it with the learned potential PET-OMat"}, "values": {"conductivity_W_per_m_K": 2.2, "conductivity_by_axis_W_per_m_K": {"a": 1.9, "b": 1.9, "c": 3.0}, "isotopically_pure_conductivity_W_per_m_K": 2.3, "conductivity_in_100_nm_grains_W_per_m_K": 1.6, "conductivity_by_axis_within_one_100_nm_grain_W_per_m_K": {"a": 1.4, "b": 1.4, "c": 2.1}, "frequency_below_which_heat_is_carried_in_100_nm_grains_cm-1": {"50%": 47, "90%": 131}, "percent_of_heat_by_the_lowest_three_branches_in_100_nm_grains": 71, "lattice_thermal_diffusivity_mm2_per_s": 1.4, "isochoric_heat_capacity_MJ_per_m3_K": 1.59, "heat_carriers": {"median_free_path_nm": 26, "median_speed_km_per_s": 1.9, "median_lifetime_ps": 12, "percent_of_heat_capacity_that_carries_half_the_heat": 1.2}, "frequency_below_which_heat_is_carried_cm-1": {"50%": 40, "90%": 103}, "percent_of_heat_by_frequency_cm-1": {"0 to 20": 20, "20 to 40": 29, "40 to 60": 27, "60 to 80": 7, "80 to 100": 6, "100 to 120": 2, "120 to 140": 2, "140 to 160": 2, "over 160": 4}, "percent_of_heat_by_branch": {"1": 24, "2": 23, "3": 32, "4": 2, "5": 4, "6": 2, "7 to 21": 14}, "modes_that_carry_the_most_heat": [{"branch": 3, "at": "q = (1/9, 0, 1/11)", "equivalent_wavevectors": 8, "frequency_cm-1": 24, "speed_km_per_s": 3.6, "lifetime_ps": 35, "percent_of_heat": 3.4}, {"branch": 3, "at": "q = (0, 0, 1/11)", "equivalent_wavevectors": 2, "frequency_cm-1": 20, "speed_km_per_s": 4.1, "lifetime_ps": 80, "percent_of_heat": 2.9}, {"branch": 2, "at": "q = (1/9, 0, 0)", "equivalent_wavevectors": 4, "frequency_cm-1": 10, "speed_km_per_s": 2.1, "lifetime_ps": 130, "percent_of_heat": 2.5}, {"branch": 3, "at": "q = (1/9, 0, 0)", "equivalent_wavevectors": 4, "frequency_cm-1": 16, "speed_km_per_s": 3.2, "lifetime_ps": 48, "percent_of_heat": 2.2}, {"branch": 1, "at": "q = (1/9, 0, 0)", "equivalent_wavevectors": 4, "frequency_cm-1": 9, "speed_km_per_s": 2.0, "lifetime_ps": 120, "percent_of_heat": 2.1}, {"branch": 2, "at": "q = (1/9, 0, 1/11)", "equivalent_wavevectors": 8, "frequency_cm-1": 16, "speed_km_per_s": 2.2, "lifetime_ps": 52, "percent_of_heat": 2.0}, {"branch": 3, "at": "q = (1/9, 0, 2/11)", "equivalent_wavevectors": 8, "frequency_cm-1": 40, "speed_km_per_s": 3.6, "lifetime_ps": 25, "percent_of_heat": 1.9}, {"branch": 3, "at": "q = (1/9, 1/9, 1/11)", "equivalent_wavevectors": 8, "frequency_cm-1": 27, "speed_km_per_s": 3.3, "lifetime_ps": 26, "percent_of_heat": 1.9}], "heat_capacity_weighted_anharmonic_linewidth_percent_of_frequency": 2.8, "cubic_forces_at_classical_thermal_displacements_percent_of_harmonic": 24, "four_phonon_percent_of_heat_carrying_phonons_scattering": 14, "tunnelling_percent_of_conductivity": 5}, "ground_state": {"method": "r²SCAN+rVV10", "program": "dft", "energy_above_hull_meV_per_atom": 0, "magnetic_order": "none"}, "notes_on_the_results": {"notes": ["The conductivity would be 18% higher without four-phonon scattering, and unchanged in the relaxation-time approximation.", "Our own correction for the longest sound waves, which phono3py's mesh samples poorly, gives 9% of the conductivity.", "The grains' walls are taken to scatter every phonon. The conductivity in grains includes 0.11 W/(m K) of tunnelling, which was calculated again with the walls' scattering added to the modes' widths. The values by axis within one grain include tunnelling.", "Tunnelling isn't calculated again for the mean values without four-phonon scattering and with one isotope of each element, but is held at 0.11 W/(m K).", "By the fitted force constants, the lowest optical mode at Γ is 83 cm⁻¹, with 55% of its kinetic energy on Ga and 45% on Se; and the lowest mode of the waves that double the cell, at q = (1/2, 0, 1/2), is 44 cm⁻¹, moving the atoms mostly perpendicular to c, with 48% of its kinetic energy on Se, 36% on Te and 16% on Ga. A mode can be low because its atoms are heavy, so these shares needn't show which atom is held most loosely.", "A separate calculation of its harmonic spectrum, by frozen waves, found no imaginary mode at its own wavevectors."]}, "run_times": {"this_property": ["Drawing of randomly displaced supercells: 1 s on 4 vCPUs (Intel Xeon).", "r²SCAN+rVV10 single point, 104 runs: from 6 s (21 atoms, 18 k-points) to 18 s (35 atoms, 12 k-points) on 16 vCPUs, summing to 21 min.", "r²SCAN+rVV10 single point, 48 runs: from 16 s (21 atoms, 12 k-points) to 27 s (28 atoms, 9 k-points) on 4 vCPUs (AMD EPYC), summing to 17 min.", "r²SCAN DFPT permittivity and Born charges with their ground state (7 atoms, 96 k-points, further k-points of its own for the field's response): 13 s on 16 vCPUs (AMD EPYC).", "phono3py and FourPhonon, phonon Boltzmann transport with three-phonon scattering and randomly sampled four-phonon processes, after a fit of force constants to given forces (7 atoms, 1,782 three-phonon q-points): 6.2 min on 16 vCPUs (AMD EPYC).", "Together these used 8.4 vCPU-hours."]}}